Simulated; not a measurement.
{"formula": "FeIr3", "space_group": "Pm-3m", "property": "optical response and colour of a metal", "method": {"name": "r²SCAN", "program": "dft", "known_error": "In our tests on 21 metals, its reflectance near 633 nm missed the measured one by 4 percentage points in the median, but by 19 to 28 in copper, TiN and AuAl₂, and in an earlier test by 38 in VN."}, "notes": ["The spectrum is that of independent particles, without local fields or spin–orbit coupling. The free electrons' damping isn't calculated, but taken as 0.1 eV. The transitions between bands are smeared by 0.1 eV, and their lifetimes, which would smooth peaks and dips, are left out.", "A reflectance is a flat surface's at normal incidence, and the colour is that of its mirror reflection in daylight. They and ε are means over polarisations. The film is free-standing and has that mean ε, and the sunlight is AM1.5G. The sphere is far smaller than the wavelength, and a value for a range is a mean over photon energy.", "These are the figures of the magnetic order that is given, and can change much with that order. The plasma energy and colour can be far off if the moments are false. Its magnetic order, with its orbitals, has less symmetry than the structure, and so adds to any difference between polarisations. Domains, or warmth, would average that part out.", "The lowest plasmon is taken as the first energy at which ε₁ rises through zero with an ε₂ under 2, or under 5 if that zero is sharp.", "The remaining notes are on the crystal's structure and ground state.", "A real form can lie above another if it is made at high pressure or temperature. DFT can also misrank two forms, as r²SCAN puts rutile above anatase, and hcp Co above bcc.", "r²SCAN puts the magnetic metals Cr, Fe and Co too low in energy beside many of their compounds, so one that has been made can seem unstable, most of all where that element is among its competing phases.", "r²SCAN can give a metal moments that are too large, or that the real one lacks, and can choose the wrong order."], "caution": "The crystal's structure or ground state is in some doubt; see the notes after the results.", "structure": {"cell": {"a": 3.806}, "sites": [["Fe", "1a", 0, 0, 0], ["Ir", "3c", 0, 0.5, 0.5]], "relaxed_in": "r²SCAN", "starting_structure": "a calculated one from the Materials Project"}, "values": {"unscreened_plasma_energy_of_free_electrons_eV": 5.15, "lowest_plasmon_eV": null, "interband_onset_eV": null, "reflectance_percent": {"450 nm": 74, "550 nm": 76, "633 nm": 75, "650 nm": 75}, "permittivity_at_633_nm": {"ε1": -23, "ε2": 46}, "interband_ε2": {"0.5 eV": 174, "0.75 eV": 105, "1 eV": 69, "1.25 eV": 64, "1.5 eV": 69, "2 eV": 45, "3 eV": 17, "5 eV": 8.1}, "plasmonic_quality_−ε1/ε2_at_633_nm": 0.49, "colour_CIELAB": {"L*": 90, "a*": -2, "b*": 1, "C*": 2}, "sunlight_absorbed_by_an_opaque_piece_percent": 24, "daylight_through_a_10_nm_film_percent": 8, "width_of_hyperbolic_range_eV": null, "absorption_of_a_small_sphere_in_water_um2_per_um3": {"400 to 700 nm": 7.2, "700 to 1350 nm": 2.1}, "mean_interband_ε2_from_800_to_2500_nm": 88}, "ground_state": {"method": "r²SCAN", "program": "dft", "energy_above_hull_meV_per_atom": 31, "magnetic_order": "antiferromagnetic"}, "notes_on_the_results": {"notes": ["The free electrons' plasma energy is 5.15 eV (5.3 along a, 5.3 along b and 4.8 along c). The mean ε₁ first rises through zero at 8.28 eV, but with an ε₂ of 3.7 that is too damped to count as a plasmon. With such a loss a zero counts only if its width is under a fifth of its energy, and this one's is more than that energy. The mean ε has no plasmon up to 24 eV.", "The mean ε₂ of the transitions between bands is already over 1 at 0.3 eV, the lowest energy that is looked at, so no onset is given.", "The absorption of a small sphere of it in water has no strong, clear peak between 0.5 and 5 eV, but rises to 57 μm² per μm³ by 5 eV. The sphere's plasmon needs ε₁ near −3.5 and a small ε₂.", "From 1.24 eV to 1.46 eV, ε₁ is negative for one polarisation and positive for another. But to count as hyperbolic it has to be larger in size than ε₂ in both, and no such range is 0.05 eV wide. Within that stretch it comes nearest at 1.32 eV, where ε is −10 + 68i along a and 3.2 + 68i along c.", "The order of its spins splits polarisations that the structure makes alike, so its contrast between polarisations and any hyperbolic range may owe something to that order, and aren't given as values.", "The remaining notes are on the crystal's structure and ground state.", "Another structure of this formula, one from the Materials Project in space group I4/mmm, lies 16 meV per atom below the crystal.", "In its magnetic order, a distortion strains the crystal by up to 0.6%, which is averaged out in the structure that is given."]}, "run_times": {"this_property": ["r²SCAN single point with independent-particle optics (8 atoms, 810 k-points, 75 empty bands, spin-polarised): 18 min on 4 vCPUs (AMD EPYC)."]}}